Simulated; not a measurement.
{"formula": "Sr5Ge2N6", "space_group": "C2/c", "property": "point defect", "of": {"defect": "interstitial Ge"}, "method": {"name": "DD-RSH-CAM supercell at one k-point, with the atoms held where r²SCAN left them after a search in PBEsol, and corrected for its size, with a higher spin's energy counted from its closed shell's by a second code", "program": "VASP 6.6.1, with our DFT code for the band gap and the permittivities, our DFT code for the energy of a higher spin against its closed shell, and pydefect 0.10.1 for the correction", "known_error": "This sort of defect wasn't checked systematically, but donors' levels deeper than 0.1 eV were 0.4 eV from measured ones on average, and anion vacancies' 0.2 eV. None of those checks against measurement had a state whose energy was counted from its closed shell's by a second code, as one is here."}, "notes": ["Charges from +4 to −2 were calculated, in a supercell of 78 atoms whose images lie 10.4 Å apart. There, at one mean-value k-point, away from Γ, VASP relaxed 26 defect structures with PBEsol, and then, with r²SCAN, the best at each charge that the defect held. A relaxation stops, often at its first step in the second functional, once it is predicted to gain under 4 meV more in the first or 8 meV in the second, and that gain is counted. One that runs out of steps may have up to 50 meV left. The size correction (after Kumagai and Oba) uses a static permittivity of 17 to 37 by axis.", "The remaining notes are on the crystal's structure and ground state.", "The gap in r²SCAN is typically 20 to 30% too narrow, by our tests."], "caution": "Some of these results are doubtful; see the notes after them.", "values": {"host_band_gap_eV": 3.03, "stable_charges": [4, 2, 0, -1], "transition_levels": [{"charges": "+4/+2", "above_valence_band_eV": 1.37, "below_conduction_band_eV": 1.66}, {"charges": "+2/0", "above_valence_band_eV": 2.11, "below_conduction_band_eV": 0.92}, {"charges": "0/-1", "above_valence_band_eV": 2.39, "below_conduction_band_eV": 0.64}]}, "structure": {"cell": {"a": 10.381, "b": 6.556, "c": 13.561, "beta": 100.17}, "sites": [["Sr", "4e", 0, 0.1215, 0.25], ["Sr", "8f", 0.0581, 0.2344, 0.9968], ["Sr", "8f", 0.1553, 0.4122, 0.7155], ["Ge", "8f", 0.223, 0.3746, 0.4239], ["N", "8f", 0.0564, 0.4613, 0.373], ["N", "8f", 0.1484, 0.0435, 0.6483], ["N", "8f", 0.2169, 0.0744, 0.4364]], "relaxed_in": "r²SCAN", "starting_structure": "a calculated one from the Materials Project"}, "ground_state": {"method": "r²SCAN", "program": "our DFT code", "energy_above_hull_meV_per_atom": 0, "magnetic_order": "none"}, "notes_on_the_results": {"notes": ["VASP then ran DD-RSH-CAM on seven of the defect's structures and on the perfect cell, with the atoms held. Those are the states that were stable in r²SCAN or might become so, and the hybrid hasn't tested any other charge. The valence-band top is the perfect cell's highest level, moved by r²SCAN's step from its k-point to the true top, and the gap of 3.0 eV is DD-RSH-CAM's by our DFT code. DD-RSH-CAM's share of exact exchange falls from 100% at short range to 19% at long range, which is the inverse of the crystal's electronic permittivity, and is half way between at 0.4 Å.", "As the Fermi level rises through the gap, the defect's charge goes from +4 to +2, then 0, then −1. (+4/+2) lies 1.37 eV above the valence-band top and 1.66 eV below the conduction-band bottom. It takes more than one electron at once (negative U), and there the charge +3 lies 0.15 eV higher. (+2/0) lies 2.11 eV above the valence-band top and 0.92 eV below the conduction-band bottom. It takes more than one electron at once (negative U), and there the charge +1 lies 0.24 eV higher. (0/−1) lies 2.39 eV above the valence-band top and 0.64 eV below the conduction-band bottom.", "At a charge of +2, it has 3 N at 1.96 to 2.14 Å, and one Sr atom has moved 1.1 Å away from it. At a charge of 0, with two unpaired electrons and 43% of the atoms' spin on one Ge, it has 1 N at 1.89 Å. At a charge of +4, it has 4 N at 1.91 to 2.05 Å, and 2 N atoms have moved 0.8 to 1.0 Å towards it. At a charge of −1, with one unpaired electron and 54% of the atoms' spin on one Ge, it has 1 N at 1.94 Å, and one N atom has moved 0.8 Å off its site.", "Where a closed shell's last filled and first empty orbitals lay close in energy and were at least partly localised, our DFT code relaxed it in r²SCAN both without spin and as a triplet. For the charge of 0, where they lay 0.78 eV apart, the triplet was then relaxed in VASP too, and there it lies 0.11 eV lower than the closed shell, and so takes its place. So the spin at 0 is unsure in r²SCAN. Our DFT code then ran DD-RSH-CAM on both spins, each held at its own structure in r²SCAN. The higher spin's energy is VASP's for the closed shell plus our DFT code's difference, and its atoms' spins are our DFT code's, by Hirshfeld's partition. In DD-RSH-CAM the triplet at 0 is 0.13 eV lower than the closed shell, and takes its place. That is too near for DD-RSH-CAM to settle the spin. No state with opposed spins and no net moment was sought.", "At a charge of +4, DD-RSH-CAM leaves a force of 0.9 eV/Å, net of any in the perfect cell, on an atom, so that state might gain up to some tenths of an eV by relaxing.", "Each charge's spin was chosen at a k-point that splits degenerate levels, and in PBEsol unless another came close there or a triplet was run as above, so a higher one may be the true one. Only its likeliest places were calculated, so a lower one may have been missed. Only the nearest neighbours are listed, so longer bonds may be left out."]}, "run_times": {"this_property": ["Our DFT code, r²SCAN DFPT permittivity and Born charges with their ground state (26 atoms, 32 k-points, further k-points of its own for the field's response): 73 s on 16 vCPUs (AMD EPYC).", "Our DFT code, RPA@r²SCAN dielectric matrix at one q-point with its ground state (26 atoms, 3 k-points, 1,895 empty bands, 150 eV screening cutoff): 81 s on 16 vCPUs (AMD EPYC).", "Our DFT code, DD-RSH-CAM single point (26 atoms, 30 k-points): 3.9 min on 16 vCPUs (AMD EPYC).", "Our DFT code, DD-RSH-CAM's screened stand-in single point with band energies (26 atoms, 30 k-points, bands at 3 k-points): 6.5 min on 16 vCPUs (AMD EPYC).", "Our DFT code, r²SCAN single point (26 atoms, 24 k-points): 23 s on 4 vCPUs (AMD EPYC).", "Our DFT code, HSE06 single point with band energies (26 atoms, 30 k-points, bands at 3 k-points): 4.0 min on 16 vCPUs (AMD EPYC).", "Our DFT code, r²SCAN single point with band energies (26 atoms, 50 k-points, bands at 4 k-points): 26 s on 16 vCPUs (Intel Xeon).", "Our DFT code, r²SCAN DFPT Γ-point phonons, permittivity and Born charges with their ground state (26 atoms, 32 k-points, further k-points of its own for the field's response): 2.4 min on 16 vCPUs (AMD EPYC).", "Our DFT code, r²SCAN DFPT Γ-point phonons with their ground state (26 atoms, 147 k-points): 4.1 min on 16 vCPUs (AMD EPYC).", "pydefect, finite-size charge corrections, 34 runs: 2 to 4 s each on 4 vCPUs (AMD EPYC), summing to 96 s.", "Our DFT code, r²SCAN relaxation of a supercell's atoms, to compare its spins, 2 runs (79 atoms, 1 k-point): 4.6 min (4 steps) and 14 min (spin-polarised, 7 steps) on 4 vCPUs (Intel Xeon).", "Our DFT code, DD-RSH-CAM single point of a supercell, to compare its spins, 2 runs (79 atoms, 1 k-point): 11 min and 19 min (spin-polarised) on 4 vCPUs (Intel Xeon).", "Its runs, timed or not, include those on the perfect crystal, and the semilocal search for the defect's structures."]}}